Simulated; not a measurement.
{"formula": "Pb5Zr3Ti2O15", "space_group": "Cm", "property": "electric field gradients and quadrupole couplings", "method": {"name": "r²SCAN", "program": "dft", "known_error": "In our tests on 74 crystals, 83 quadrupole couplings of various elements lay typically 10% from the measured ones, and within 25% four times in five, though small ones can be far off."}, "notes": ["The gradients are for atoms at rest. Vzz is the tensor's principal value of largest size. A coupling is the size of eQVzz/h, for the isotope's tabulated quadrupole moment Q (Stone, IAEA, INDC(NDS)-0833, 2021). A site's number counts its element's sites in the structure's order.", "Spin–orbit coupling is left out, which can move the gradients at and beside Pb. In our tests it moved some heavy elements' by next to nothing, and Bi's in Bi₂Se₃ by over half.", "The remaining notes are on the crystal's structure and ground state.", "In a wide-gap oxide of Ti, V, Nb, Ta, Mo or W, the gap in r²SCAN is typically 0 to 15% below the measured edge of absorption, by our tests.", "With spin–orbit coupling a gap in r²SCAN is usually too narrow, so it needn't be nearer the real one than the gap without."], "caution": "Some of these results are doubtful; see the notes after them.", "structure": {"cell": {"a": 17.286, "b": 5.779, "c": 7.194, "beta": 105.52}, "sites": [["Pb", "2a", 0, 0, 0], ["Pb", "2a", 0.1833, 0, 0.8013], ["Pb", "2a", 0.3999, 0, 0.6043], ["Pb", "2a", 0.5895, 0, 0.4035], ["Pb", "2a", 0.7812, 0, 0.1879], ["Zr", "2a", 0.3885, 0, 0.0543], ["Zr", "2a", 0.7892, 0, 0.6551], ["Zr", "2a", 0.9903, 0, 0.454], ["Ti", "2a", 0.1926, 0, 0.2646], ["Ti", "2a", 0.5919, 0, 0.8634], ["O", "2a", 0.0918, 0, 0.3165], ["O", "2a", 0.2809, 0, 0.1229], ["O", "2a", 0.4908, 0, 0.9157], ["O", "2a", 0.6837, 0, 0.729], ["O", "2a", 0.8813, 0, 0.5072], ["O", "4b", 0.0426, 0.2635, 0.6335], ["O", "4b", 0.1386, 0.2482, 0.021], ["O", "4b", 0.236, 0.2525, 0.4132], ["O", "4b", 0.3436, 0.2383, 0.8215], ["O", "4b", 0.4469, 0.2581, 0.2245]], "relaxed_in": "r²SCAN", "starting_structure": "a calculated one from the Materials Project"}, "values": {"sites": {"Pb1": {"Vzz_1e21_V_per_m2": -22.1, "asymmetry": 0.29}, "Pb2": {"Vzz_1e21_V_per_m2": -24.5, "asymmetry": 0.2}, "Pb3": {"Vzz_1e21_V_per_m2": -25.7, "asymmetry": 0.32}, "Pb4": {"Vzz_1e21_V_per_m2": -22.5, "asymmetry": 0.02}, "Pb5": {"Vzz_1e21_V_per_m2": -21.8, "asymmetry": 0.09}, "Zr1": {"Vzz_1e21_V_per_m2": 6.71, "asymmetry": 0.22, "isotope": "91Zr", "quadrupole_coupling_size_MHz": 28.5, "highest_NQR_line_MHz": 8.49}, "Zr2": {"Vzz_1e21_V_per_m2": -4.67, "asymmetry": 0.74, "isotope": "91Zr", "quadrupole_coupling_size_MHz": 19.9, "highest_NQR_line_MHz": 5.49}, "Zr3": {"Vzz_1e21_V_per_m2": 4.45, "asymmetry": 0.12, "isotope": "91Zr", "quadrupole_coupling_size_MHz": 18.9, "highest_NQR_line_MHz": 5.67}, "Ti1": {"Vzz_1e21_V_per_m2": 4.51, "asymmetry": 0.59, "Vzz_axis": "at 54° to its shortest bond (to O)", "isotope": "49Ti", "quadrupole_coupling_size_MHz": 26.9, "highest_NQR_line_MHz": 5.56}, "Ti2": {"Vzz_1e21_V_per_m2": 2.42, "asymmetry": 0.55, "Vzz_axis": "at 54° to its shortest bond (to O)", "isotope": "49Ti", "quadrupole_coupling_size_MHz": 14.5, "highest_NQR_line_MHz": 3.0}, "O1": {"Vzz_1e21_V_per_m2": -1.61, "asymmetry": 0.92, "isotope": "17O", "quadrupole_coupling_size_MHz": 0.994, "highest_NQR_line_MHz": 0.266}, "O2": {"Vzz_1e21_V_per_m2": 0.66, "asymmetry": 0.62, "isotope": "17O", "quadrupole_coupling_size_MHz": 0.41, "highest_NQR_line_MHz": 0.115}, "O3": {"Vzz_1e21_V_per_m2": -1.52, "asymmetry": 0.71, "isotope": "17O", "quadrupole_coupling_size_MHz": 0.94, "highest_NQR_line_MHz": 0.261}, "O4": {"Vzz_1e21_V_per_m2": 1.53, "asymmetry": 0.05, "isotope": "17O", "quadrupole_coupling_size_MHz": 0.948, "highest_NQR_line_MHz": 0.284}, "O5": {"Vzz_1e21_V_per_m2": 1.41, "asymmetry": 0.85, "isotope": "17O", "quadrupole_coupling_size_MHz": 0.873, "highest_NQR_line_MHz": 0.237}, "O6": {"Vzz_1e21_V_per_m2": 1.21, "asymmetry": 0.85, "isotope": "17O", "quadrupole_coupling_size_MHz": 0.748, "highest_NQR_line_MHz": 0.203}, "O7": {"Vzz_1e21_V_per_m2": -1.09, "asymmetry": 0.19, "isotope": "17O", "quadrupole_coupling_size_MHz": 0.673, "highest_NQR_line_MHz": 0.201}, "O8": {"Vzz_1e21_V_per_m2": -1.73, "asymmetry": 0.69, "isotope": "17O", "quadrupole_coupling_size_MHz": 1.07, "highest_NQR_line_MHz": 0.297}, "O9": {"Vzz_1e21_V_per_m2": 2.02, "asymmetry": 0.44, "isotope": "17O", "quadrupole_coupling_size_MHz": 1.25, "highest_NQR_line_MHz": 0.363}, "O10": {"Vzz_1e21_V_per_m2": 1.69, "asymmetry": 0.89, "isotope": "17O", "quadrupole_coupling_size_MHz": 1.05, "highest_NQR_line_MHz": 0.282}}}, "ground_state": {"method": "r²SCAN", "program": "dft", "energy_above_hull_meV_per_atom": 33, "magnetic_order": "none"}, "notes_on_the_results": {"notes": ["We haven't compared a gradient at Pb1, Pb2, Pb3, Pb4 and Pb5 with measurement, so the known error doesn't cover it.", "Where the asymmetry is near 1, Vzz's sign and axis say little."]}, "run_times": {"this_property": ["r²SCAN single point with electric field gradients (25 atoms, 120 k-points): 30 s on 16 vCPUs (AMD EPYC)."]}}